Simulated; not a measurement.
{"formula": "HfRuAl", "space_group": "Cmcm", "property": "relaxed structure and formation energy", "method": {"name": "r²SCAN", "program": "dft", "known_error": "On alloys and other crystals with few anions or none in our tests, it missed measured formation enthalpies by 0.05 eV per atom and volumes by 1.5% on average. Its competing phases and elements may have used any of our builds. Put on one zero, their energies agreed within 0.13 meV per atom in nine of ten, but about one magnetic run in fifty ended in another state."}, "notes": ["A learned potential took the relaxation's first steps, and DFT finished it. No distortion of lower symmetry was looked for, except any that an order of spins or orbitals brings, so the crystal may be unstable against one.", "The values with spin–orbit coupling rest on a further run, with no atom moved. All the others leave it out.", "The hull is built from a list of measured and predicted phases of these elements, in the same method. Most of those were relaxed by a learned potential and then loosely by DFT, which in a few left the potential's cell as it was.", "In our tests the cohesive energies of 22 transition metals missed by 0.4 eV per atom on average, and a compound carries its elements' errors in proportion.", "The states at the Fermi level are averaged over about 0.1 eV.", "The formation energy is relative to hcp Hf, hcp Ru and fcc Al."], "values": {"formation_energy_eV_per_atom": -0.685, "energy_above_hull_meV_per_atom": 76, "cohesive_energy_eV_per_atom": 6.1, "band_gap_eV": 0.0, "states_at_fermi_level_per_eV_per_atom": 0.51, "unenhanced_sommerfeld_coefficient_mJ_per_K2_per_mol_of_atoms": 1.19, "density_g_per_cm3": 10.1, "volume_Å3_per_atom": 16.79, "magnetic_order": "none", "formation_energy_with_spin_orbit_eV_per_atom": -0.688, "band_gap_with_spin_orbit_eV": 0.0, "states_at_fermi_level_with_spin_orbit_per_eV_per_atom": 0.52, "dimensions_of_bonding": 3, "is_polar": false, "nearest_neighbours_Å": {"Ru–Al": 2.58, "Hf–Ru": 2.73}, "neighbours": {"Hf": "5 Ru (2 at 2.73, 1 at 2.82 and 2 at 2.89 Å), 6 Al (2 at 2.96 and 4 at 3.14 Å) and 4 Hf at 3.42 Å", "Ru": "4 Al at 2.58 Å, 5 Hf (2 at 2.73, 1 at 2.82 and 2 at 2.89 Å) and 2 Ru at 3.15 Å", "Al": "4 Ru at 2.58 Å, 2 Al at 2.66 Å and 6 Hf (2 at 2.96 and 4 at 3.14 Å)"}, "lowest_mixture_of_other_formulas": [{"formula": "Hf2RuAl3", "space_group": "P6_3/mmc", "share_of_atoms": 0.4, "formation_energy_eV_per_atom": -0.653, "structure_is_from": "Alexandria"}, {"formula": "HfRu", "space_group": "Pm-3m", "share_of_atoms": 0.4, "formation_energy_eV_per_atom": -0.864, "structure_is_from": "the Materials Project"}, {"formula": "RuAl2", "space_group": "Fddd", "share_of_atoms": 0.2, "formation_energy_eV_per_atom": -0.769, "structure_is_from": "the Materials Project"}], "energy_above_that_mixture_meV_per_atom": 76}, "structure": {"cell": {"a": 4.096, "b": 9.245, "c": 5.323}, "sites": [["Hf", "4c", 0, 0.2862, 0.25], ["Ru", "4c", 0, 0.5908, 0.25], ["Al", "4a", 0, 0, 0]], "relaxed_in": "r²SCAN", "before_relaxation": {"source": "a calculated one from the Alexandria database", "space_group": "Cmcm", "cell": {"a": 4.138, "b": 9.254, "c": 5.333}, "sites": [["Hf", "4c", 0, 0.2856, 0.25], ["Ru", "4c", 0, 0.5916, 0.25], ["Al", "4a", 0, 0, 0]]}}, "notes_on_the_results": {"notes": ["Another structure of this formula, one built by analogy with a form of HfFeAl, in space group Amm2, lies 93 meV per atom above the crystal.", "No lower state came from starting with parallel or opposed spins."]}, "run_times": {"relaxation_and_ground_state": ["The learned potential PET-MAD, first guess at the structure, which DFT may not use (6 atoms): 11 s on 4 vCPUs (Intel Xeon).", "r²SCAN single point, 10 runs: from 8 s (6 atoms, 96 k-points, spin-polarised) to 35 s (12 atoms, 160 k-points, spin-polarised, light settings) on 4 vCPUs (AMD EPYC), summing to 2.8 min.", "r²SCAN single point, 2 runs (12 atoms, 210 k-points, spin-polarised, light settings): 14 s each on 16 vCPUs (AMD EPYC).", "r²SCAN relaxation (6 atoms, 384 k-points, 6 steps): 21 s on 4 vCPUs (AMD EPYC).", "r²SCAN relaxation (6 atoms, 960 k-points, 5 steps): 14 s on 16 vCPUs (AMD EPYC).", "r²SCAN single point with band energies (6 atoms, 480 k-points, bands at 357 k-points): 10 s on 16 vCPUs (AMD EPYC).", "r²SCAN single point with density of states (6 atoms, 300 k-points, 2,400-point k-mesh for the density of states): 7 s on 16 vCPUs (AMD EPYC).", "r²SCAN+SOC single point with density of states (6 atoms, 300 k-points, 2,400-point k-mesh for the density of states): 25 s on 16 vCPUs (AMD EPYC).", "Together these used 36 vCPU-minutes."]}}